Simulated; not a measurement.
{"formula": "TlOBr", "space_group": "Pmmn", "property": "effective masses", "method": {"name": "r²SCAN+rVV10 without spin–orbit coupling or phonons, as the bare bands' conductivity masses, averaged over each edge's carriers at 300 K", "program": "The DFT code and BoltzTraP2 26.3.1", "known_error": "In our tests against HSE06 with spin–orbit coupling, r²SCAN's mean masses were 8% off for the electrons of 12 semiconductors and 13% off for the holes of nine, which were mostly too light."}, "notes": ["The layers lie in the ab plane.", "A carrier's mass is the harmonic mean over directions.", "The distance to the next band is the least at one k-point, among the states within 0.1 eV of the edge.", "Spin–orbit coupling on its heavy atoms can change the masses markedly.", "Coordinates of k are in the reciprocal axes of the conventional cell."], "caution": "The crystal's structure or ground state is in some doubt; see the notes after the results.", "structure": {"origin_choice": 2, "cell": {"a": 3.779, "b": 4.164, "c": 8.723}, "sites": [["Tl", "2a", 0.25, 0.25, 0.1227], ["Br", "2b", 0.25, 0.75, 0.6496], ["O", "2b", 0.25, 0.75, 0.0372]], "relaxed_in": "r²SCAN+rVV10", "starting_structure": "a calculated one, made by putting other elements into a structure from the Materials Project or the Crystallography Open Database and relaxing it with the learned potential PET-OMat"}, "values": {"electron_mass_mₑ": 0.21, "electron_masses_by_direction_mₑ": {"along a": 0.18, "along c": 0.23, "along b": 0.24}, "electron_mass_within_layers_mₑ": 0.21, "electron_density_of_states_mass_mₑ": 0.21, "effective_density_of_conduction_states_at_300_K_per_cm3": 2.4e+18, "conduction_bottom_at": "Γ", "distance_to_the_next_conduction_band_eV": 2.31, "hole_mass_mₑ": 1.5, "hole_masses_by_direction_mₑ": {"along a": 0.74, "along b": 2.2, "along c": 5.8}, "hole_mass_within_layers_mₑ": 1.1, "hole_density_of_states_mass_mₑ": 4.9, "effective_density_of_valence_states_at_300_K_per_cm3": 2.7e+20, "valence_top_at": "zone-boundary point k = (0, 0, 0.5)", "distance_to_the_next_valence_band_eV": 0.0}, "ground_state": {"method": "r²SCAN+rVV10", "program": "dft", "energy_above_hull_meV_per_atom": 0, "magnetic_order": "none"}, "notes_on_the_results": {"notes": ["The remaining notes are on the crystal's structure and ground state.", "Learned potentials relaxed some other structures of this formula and put them higher, and DFT didn't calculate them, so one may still be lower.", "At its size, the gap in r²SCAN+rVV10 is typically 20 to 40% too narrow, by our tests, and can be under half the real one."]}, "run_times": {"this_property": ["r²SCAN+rVV10 single point with band energies, 3 runs (6 atoms, 64 k-points): from 8 s (bands at 1 k-point) to 12 s (bands at 115 k-points) on 4 vCPUs (Intel Xeon), summing to 31 s.", "r²SCAN+rVV10 single point with band energies, 4 runs (6 atoms, 64 k-points): from 5 s (bands at 320 k-points) to 13 s (bands at 258 k-points) on 16 vCPUs, summing to 40 s.", "BoltzTraP2, band interpolation and Boltzmann transport (6 atoms, 5 bands, 706 irreducible k-points): 34 s on 4 vCPUs (AMD EPYC).", "Together these used 15 vCPU-minutes."]}}